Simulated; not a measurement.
{"formula": "NiInCr4Se8", "space_group": "F-43m", "property": "lattice thermal conductivity", "of": {"temperature_K": 300}, "method": {"name": "the phonons' Boltzmann equation with three-phonon, four-phonon and isotope scattering but none by spins, and wave-like tunnelling between branches, on forces from r²SCAN", "program": "The DFT code, phono3py 4.13 and FourPhonon 1.3, with our own scripts for the force constants", "known_error": "In our test of r²SCAN near 300 K on 44 crystals that are bonded in three dimensions, it lay typically 13% above single crystals' measured values and 50% above polycrystals', and one in ten was off by a factor of 2. None of those was a metal or a magnet, or held hydrogen."}, "notes": ["The crystal is taken as perfectly ordered, and any mixing of its elements on one kind of site, as in a solid solution, would usually lower the conductivity, and greatly if their masses differ widely.", "The conductivity is a mean over directions, for the perfect lattice as it is at 0 K, whether or not that survives to this temperature.", "The strongest bonds set the cubic forces' share, which says little of a loosely held atom.", "The carriers' medians are weighted by the heat that each mode carries, and that of the free path needn't be the product of the other two. These medians follow whichever modes still carry the heat, so more scattering can raise them.", "Branches are counted from the lowest at each wavevector.", "The phonons' mesh has 729 wavevectors, and a listed mode's share of the heat is that of all its equivalent wavevectors together. The modes nearest Γ also stand for the longer waves that the mesh misses, so their shares, and those of the lowest frequencies, depend on the mesh.", "Tunnelling between branches is in the conductivity, and is left out of the shares of the heat and of the medians.", "An element's sites are numbered in the order in which the structure lists them.", "The heat capacity and the diffusivity too are the vibrations' alone.", "Wavevectors q are in the reciprocal axes of the conventional cell.", "The remaining notes are on the crystal's structure and ground state.", "r²SCAN's large moments can open a gap in a chalcogenide or pnictide of Fe, Co or Ni that is really a metal, as FeSe is, though a real gap may also be over twice as wide.", "r²SCAN can choose the wrong magnetic order, or give one to a crystal that really has none."], "caution": "Some of these results are doubtful; see the notes after them.", "values": {"conductivity_W_per_m_K": 8.4, "isotopically_pure_conductivity_W_per_m_K": 8.6, "conductivity_in_100_nm_grains_W_per_m_K": 4.2, "frequency_below_which_heat_is_carried_in_100_nm_grains_cm-1": {"50%": 58, "90%": 131}, "percent_of_heat_by_the_lowest_three_branches_in_100_nm_grains": 64, "lattice_thermal_diffusivity_mm2_per_s": 4.6, "isochoric_heat_capacity_MJ_per_m3_K": 1.83, "heat_carriers": {"median_free_path_nm": 95, "median_speed_km_per_s": 2.2, "median_lifetime_ps": 32, "percent_of_heat_capacity_that_carries_half_the_heat": 0.9}, "frequency_below_which_heat_is_carried_cm-1": {"50%": 44, "90%": 110}, "percent_of_heat_by_frequency_cm-1": {"0 to 20": 14, "20 to 40": 32, "40 to 60": 27, "60 to 80": 9, "80 to 100": 5, "100 to 120": 5, "120 to 140": 4, "over 140": 3}, "percent_of_heat_by_branch": {"1": 24, "2": 33, "3": 24, "4": 1, "5": 2, "6": 1, "7 to 42": 15}, "modes_that_carry_the_most_heat": [{"branch": 3, "at": "q = (1/9, 1/9, 1/9)", "equivalent_wavevectors": 8, "frequency_cm-1": 28, "speed_km_per_s": 4.6, "lifetime_ps": 110, "percent_of_heat": 7.7}, {"branch": 2, "at": "q = (2/9, 0, 0)", "equivalent_wavevectors": 6, "frequency_cm-1": 17, "speed_km_per_s": 2.4, "lifetime_ps": 270, "percent_of_heat": 3.8}, {"branch": 1, "at": "q = (2/9, 0, 0)", "equivalent_wavevectors": 6, "frequency_cm-1": 17, "speed_km_per_s": 2.4, "lifetime_ps": 270, "percent_of_heat": 3.8}, {"branch": 3, "at": "q = (2/9, 0, 0)", "equivalent_wavevectors": 6, "frequency_cm-1": 31, "speed_km_per_s": 4.3, "lifetime_ps": 79, "percent_of_heat": 3.5}, {"branch": 2, "at": "q = (1/9, 1/9, 1/9)", "equivalent_wavevectors": 8, "frequency_cm-1": 14, "speed_km_per_s": 2.2, "lifetime_ps": 200, "percent_of_heat": 3.4}, {"branch": 1, "at": "q = (1/9, 1/9, 1/9)", "equivalent_wavevectors": 8, "frequency_cm-1": 14, "speed_km_per_s": 2.2, "lifetime_ps": 200, "percent_of_heat": 3.4}, {"branch": 2, "at": "q = (1/3, 1/9, 1/9)", "equivalent_wavevectors": 24, "frequency_cm-1": 27, "speed_km_per_s": 2.2, "lifetime_ps": 93, "percent_of_heat": 3.3}, {"branch": 3, "at": "q = (2/9, 2/9, 0)", "equivalent_wavevectors": 12, "frequency_cm-1": 44, "speed_km_per_s": 4.2, "lifetime_ps": 47, "percent_of_heat": 3.2}], "heat_capacity_weighted_anharmonic_linewidth_percent_of_frequency": 0.7, "cubic_forces_at_classical_thermal_displacements_percent_of_harmonic": 18, "four_phonon_percent_of_heat_carrying_phonons_scattering": 7, "tunnelling_percent_of_conductivity": 2}, "structure": {"cell": {"a": 10.596}, "sites": [["Ni", "4a", 0, 0, 0], ["In", "4c", 0.25, 0.25, 0.25], ["Cr", "16e", 0.6304, 0.6304, 0.6304], ["Se", "16e", 0.3895, 0.3895, 0.3895], ["Se", "16e", 0.8693, 0.8693, 0.8693]], "relaxed_in": "r²SCAN", "starting_structure": "a calculated one, made by putting other elements into a structure from the Materials Project or the Crystallography Open Database and relaxing it with the learned potential PET-OMat"}, "ground_state": {"method": "r²SCAN", "program": "dft", "energy_above_hull_meV_per_atom": 0, "magnetic_order": "antiferromagnetic"}, "notes_on_the_results": {"notes": ["The force constants were fitted to the forces in 28 randomly displaced supercells, without the long-range forces of Born charges, which couldn't be calculated.", "The forces are those of the antiferromagnetic state that was calculated, at 0 K. Its spins then have less symmetry than the crystal, so the fit averages the force constants over their domains, and misses the harmonic forces by 6.1%. Heat that the spins carry is left out, and so is their scattering of phonons. That scattering would lower the lattice's part, above all where the spins are disordered. In our test at 300 K, MnF₂, MnO and MnTe, and NiO and Fe₂O₃ with a U, came out at 0.7 to 1.4 times their measured conductivities, but Cr₂O₃ at 3.4 times.", "The conductivity would be 8% higher without four-phonon scattering, and 1% lower in the relaxation-time approximation.", "Our own correction for the longest sound waves, which phono3py's mesh samples poorly, gives 13% of the conductivity.", "The grains' walls are taken to scatter every phonon. The conductivity in grains includes 0.19 W/(m K) of tunnelling, which was calculated again with the walls' scattering added to the modes' widths.", "By the fitted force constants, the lowest optical mode at Γ is 82 cm⁻¹, with 44% of its kinetic energy on In, 43% on Se (27% on Se1 and 16% on Se2) and 12% on Cr; and the lowest mode of the waves that double the cell, at L, is 49 cm⁻¹, moving the atoms mostly across the wavevector, with 65% of its kinetic energy on Se (36% on Se1 and 29% on Se2), 21% on Cr and 13% on In. A mode can be low because its atoms are heavy, so these shares needn't show which atom is held most loosely.", "A separate calculation of its harmonic spectrum, by frozen waves, found no imaginary mode at its own wavevectors.", "The remaining notes are on the crystal's structure and ground state.", "In its magnetic order, a distortion strains the crystal by up to 1.8% and shifts atoms by up to 0.07 Å, which is averaged out in the structure that is given."]}, "run_times": {"this_property": ["Drawing of randomly displaced supercells: 2 s on 4 vCPUs (AMD EPYC).", "r²SCAN single point, 31 runs (spin-polarised): from 3.8 min (84 atoms, 18 k-points) to 56 min (140 atoms, 18 k-points) on 16 vCPUs, summing to 6.1 h.", "r²SCAN single point (112 atoms, 18 k-points, spin-polarised): 13 min on 32 vCPUs (AMD EPYC).", "PBEsol+U single point, 7 runs (28 atoms, spin-polarised): from 28 s (3×3×3 k-mesh) to 80 s (64 k-points) on 4 vCPUs (AMD EPYC), summing to 6.2 min.", "PBEsol+U search for the lowest filling of the orbitals (28 atoms, 4 k-points, spin-polarised, light settings): 67 s on 16 vCPUs (AMD EPYC).", "PBEsol+U relaxation (28 atoms, 36 k-points, spin-polarised, 5 steps): 36 s on 16 vCPUs (AMD EPYC).", "PBEsol+U single point with band energies, 3 runs (28 atoms, 64 k-points, spin-polarised): from 39 s (bands at 9 k-points) to 96 s (bands at 64 k-points) on 16 vCPUs (AMD EPYC), summing to 3.2 min.", "PBEsol+U DFPT permittivity and Born charges with their ground state (28 atoms, 64 k-points, 240-point k-mesh for the field's response in a reduced basis, spin-polarised): 30 min on 32 vCPUs (Intel Xeon).", "PBEsol+U DFPT permittivity and Born charges with their ground state, out of memory (28 atoms, 256 k-points, spin-polarised): 62 s on 32 vCPUs (AMD EPYC).", "phono3py and FourPhonon, phonon Boltzmann transport with three-phonon scattering and randomly sampled four-phonon processes, after a fit of force constants to given forces (14 atoms, 729 three-phonon q-points): 80 s on 16 vCPUs (AMD EPYC).", "Together these used 124 vCPU-hours."]}}